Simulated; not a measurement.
{"material": "InSe on WTeS", "family": "stacked monolayers of unlike semiconductors", "design": {"first": "WTeS", "second": "InSe"}, "what": "The band offsets of one monolayer on another. The barrier for an electron is the second sheet's conduction edge less the first's, and for a hole the first's valence edge less the second's. Where a sheet's two faces are of different elements, the one named last faces the other sheet. A polar sheet's free structure may be given either way up. No sheet's stability was tested. Structures are Cartesian, in Å.", "method": "Each free sheet is relaxed in r²SCAN+rVV10 within its structure type, after a rough relaxation in PBEsol. Its band edges against the vacuum are HSE06's, with r²SCAN's shift by spin–orbit coupling. A slightly strained common cell, relaxed in r²SCAN+rVV10, adds the dipole that joining makes. It stands for a twisted or incommensurate stack, on which the spacing and binding depend. The sheets' mixing of states and screening of each other are left out, as are excitons, and an alloy is one ordered cell. All is in VASP, without spin polarisation.", "check_against_measurements": {"summary": "No barrier for electrons was scored against a measurement in this family. Five between dichalcogenides of Mo, W or Pt were missed by 0.07 eV on average (Baranowski 2017, Li 2021, Catanzaro 2023, Zhao 2024, Zhang 2025). The one that was found for another sheet, from MoS₂ into BN, is converted from two measurements for holes that disagree (Xing 2020, Huberich 2026), and the calculation is 1.3 eV under their mean. The barrier for holes failed its check, mostly through doubtful measurements that it missed by up to 2.8 eV, as from WSe₂ into SnS₂ (Zribi 2019). It was 0.4 to 0.5 eV too small into BN from three dichalcogenides (Ulstrup 2019, Sushko 2020, Magorrian 2022), and 0.4 too large from MoSe₂ into PbI₂ (Xiao 2020). From WS₂ into GaS it is 0.97 eV, against 0.58 for stoichiometric GaS and 0.92 for a sulphur-poor film (Lu 2021). The least change below is a guess from those misses. No binding energy was checked.", "properties": {"barrier for electrons": {"bar": "unchecked", "least_change_taken_as_resolved": "0.6 eV"}}, "failed": {"barrier for holes": "an error in a change of 1.12 eV, against a bar of 0.35 and 1.07 for predicting no change, mostly through three doubtful measurements among nine"}}, "caution": "Some of these results are doubtful; see the notes after them.", "first": {"name": "WTeS", "formula": "WTeS", "structure_type": "trigonal prisms, like MoS₂", "edges_against_the_facing_vacuum_eV": {"r2SCAN": {"valence": -5.868, "conduction": -4.512}, "HSE06": {"valence": -6.12, "conduction": -4.383}, "HSE06_with_spin_orbit_shift": {"valence": -6.078, "conduction": -4.428}}, "edges_in_this_cell's_zone": ["0.06 Å⁻¹ from Γ", "K"], "gap_eV": 1.649, "least_direct_gap_eV": 1.746, "vacuum_rise_from_far_to_facing_side_eV": 1.481, "before_relaxing": {"symbols": ["S", "W", "Te"], "cell": [[3.1702, 0.0, 0.0], [-1.5851, 2.745474, 0.0], [0.0, 0.0, 17.635568]], "positions": [[0.0, 1.830316, 7.0], [0.0, 0.0, 8.583144], [0.0, 1.830316, 10.635568]]}, "relaxed": {"symbols": ["S", "W", "Te"], "cell": [[3.349885, 0.0, 0.0], [-1.674943, 2.901086, 0.0], [0.0, 0.0, 17.371237]], "positions": [[-0.0, 1.934057, 7.0], [-0.0, 0.0, 8.476005], [-0.0, 1.934057, 10.371237]]}}, "second": {"name": "InSe", "formula": "InSe", "structure_type": "like GaSe, with pairs of bonded cations", "edges_against_the_facing_vacuum_eV": {"r2SCAN": {"valence": -6.247, "conduction": -4.191}, "HSE06": {"valence": -6.51, "conduction": -4.098}, "HSE06_with_spin_orbit_shift": {"valence": -6.481, "conduction": -4.092}}, "edges_in_this_cell's_zone": ["0.26 Å⁻¹ from Γ", "Γ"], "gap_eV": 2.388, "least_direct_gap_eV": 2.426, "vacuum_rise_from_far_to_facing_side_eV": 0.0, "before_relaxing": {"symbols": ["Se", "In", "In", "Se"], "cell": [[4.0348, 0.0, 0.0], [-2.0174, 3.494239, 0.0], [0.0, 0.0, 19.238218]], "positions": [[0.0, 2.329493, 7.0], [0.0, 0.0, 8.199109], [0.0, 0.0, 11.039109], [0.0, 2.329493, 12.238218]]}, "relaxed": {"symbols": ["Se", "In", "In", "Se"], "cell": [[4.011502, 0.0, 0.0], [-2.005751, 3.474063, 0.0], [0.0, 0.0, 19.338105]], "positions": [[-0.0, 2.316042, 7.0], [-0.0, 0.0, 8.276036], [-0.0, 0.0, 11.062069], [-0.0, 2.316042, 12.338105]]}}, "alignment": "type I, with both carriers lowest in WTeS", "barriers_from_first_into_second_eV": {"electron": 0.335, "hole": 0.404}, "stack": {"principal_strains": [[0.0187, 0.0187], [-0.0177, -0.0177]], "spacing_A": 3.349, "rigid_binding_meV_per_A2": 14.66, "rise_of_second_sheet_by_the_dipole_eV": -0.001, "before_relaxing": {"symbols": ["S", "W", "Te", "S", "W", "Te", "S", "W", "Te", "S", "W", "Te", "Se", "In", "In", "Se", "Se", "In", "In", "Se", "Se", "In", "In", "Se"], "cell": [[6.825077, 0.0, 0.0], [-3.412539, 5.910691, 0.0], [0.0, 0.0, 26.048342]], "positions": [[0.0, 1.97023, 10.371237], [0.0, 0.0, 8.895232], [0.0, 1.97023, 7.0], [-1.706269, 4.925576, 10.371237], [-1.706269, 2.955346, 8.895232], [-1.706269, 4.925576, 7.0], [3.412539, 1.97023, 10.371237], [3.412539, 0.0, 8.895232], [3.412539, 1.97023, 7.0], [1.70627, 4.925576, 10.371237], [1.706269, 2.955346, 8.895232], [1.70627, 4.925576, 7.0], [2.585026, 0.17, 19.048342], [3.722539, 2.14023, 17.772306], [3.722539, 2.14023, 14.986273], [2.585026, 0.17, 13.710237], [-0.827513, 2.14023, 19.048342], [0.31, 4.110461, 17.772306], [0.31, 4.110461, 14.986273], [-0.827513, 2.14023, 13.710237], [2.585026, 4.110461, 19.048342], [0.31, 0.17, 17.772306], [0.31, 0.17, 14.986273], [2.585026, 4.110461, 13.710237]]}, "relaxed": {"symbols": ["S", "W", "Te", "S", "W", "Te", "S", "W", "Te", "S", "W", "Te", "Se", "In", "In", "Se", "Se", "In", "In", "Se", "Se", "In", "In", "Se"], "cell": [[6.825077, 0.0, 0.0], [-3.412539, 5.910691, 0.0], [0.0, 0.0, 26.082049]], "positions": [[0.01219, 1.969518, 10.313139], [0.002138, -0.001143, 8.870159], [0.003853, 1.970716, 7.0], [-1.707133, 4.921274, 10.326453], [-1.70304, 2.954233, 8.871349], [-1.704182, 4.92508, 7.001281], [3.416444, 1.972078, 10.33102], [3.411588, 0.001904, 8.8719], [3.415657, 1.970948, 7.001569], [1.702836, 4.931348, 10.322547], [1.712128, 2.958133, 8.87025], [1.707329, 4.92742, 7.000641], [2.581931, 0.168792, 19.082049], [3.717208, 2.138879, 17.766858], [3.717813, 2.138414, 14.991433], [2.587826, 0.174911, 13.665809], [-0.829832, 2.139958, 19.080643], [0.306166, 4.109942, 17.765545], [0.308046, 4.11252, 14.981679], [-0.838694, 2.141444, 13.679884], [2.582131, 4.110673, 19.081723], [0.306151, 0.16889, 17.76545], [0.310016, 0.167516, 14.981296], [2.589204, 4.103231, 13.669965]]}}, "notes_on_the_results": {"warnings": ["One barrier is too near zero for this method to settle the type of alignment."]}, "run_times": ["r²SCAN+rVV10 relaxation of a free sheet in VASP, on 10×10 k-points (3 atoms): 247 s on 16 vCPUs (Intel Xeon).", "r²SCAN and HSE06 bands of a free sheet in VASP, on 18×18 k-points (3 atoms): 421 s on 16 vCPUs (AMD EPYC).", "r²SCAN bands of a free sheet with spin–orbit coupling in VASP, on 36×36 k-points (3 atoms): 406 s on 16 vCPUs (Intel Xeon).", "r²SCAN+rVV10 relaxation of a free sheet in VASP, on 8×8 k-points (4 atoms): 367 s on 16 vCPUs (AMD EPYC).", "r²SCAN and HSE06 bands of a free sheet in VASP, on 12×12 k-points (4 atoms): 353 s on 16 vCPUs (AMD EPYC).", "r²SCAN bands of a free sheet with spin–orbit coupling in VASP, on 24×24 k-points (4 atoms): 667 s on 16 vCPUs (AMD EPYC).", "r²SCAN+rVV10 search for the stack's spacing in VASP, on 3×3 k-points (24 atoms): 220 s on 16 vCPUs (AMD EPYC).", "r²SCAN+rVV10 relaxation of the stack in VASP, on 3×3 k-points (24 atoms): 744 s on 16 vCPUs (AMD EPYC).", "r²SCAN+rVV10 energy and dipole of the stack in VASP, on 3×3 k-points (24 atoms): 299 s on 16 vCPUs (AMD EPYC).", "r²SCAN+rVV10 energy and dipole of the stack's lower sheet in VASP, on 3×3 k-points (12 atoms): 123 s on 16 vCPUs (AMD EPYC).", "r²SCAN+rVV10 energy and dipole of the stack's upper sheet in VASP, on 3×3 k-points (12 atoms): 198 s on 16 vCPUs (AMD EPYC)."]}